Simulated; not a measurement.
{"formula": "ZnCO3", "space_group": "R-3c", "property": "the elastic constants, and the bulk, shear and Young's moduli, in a hybrid", "method": {"name": "small strains in a hybrid, starting from the crystal as relaxed in PBE0", "program": "dft", "run_in": "PBE0", "as_run": ["The DFT code strained the relaxed crystal in PBE0. Its stresses are corrected for a coarse k-mesh by runs of r²SCAN."], "by_quantity": ["bulk modulus: PBE0, Hill's mean"], "in_general": "The crystal is strained slightly along each independent direction, in the hybrid that relaxed it and its own magnetic order. Each cell's atoms are relaxed on a coarse k-mesh, and r²SCAN's change of stress on a fine one corrects for that, except in a magnetic or correlated insulator, or where a strain nearly closes r²SCAN's gap. The moduli are Hill's means at 0 K. The DFT code relaxes the crystal and each strained cell's atoms, and gives the stresses. Our own scripts combine them and fit the constants."}, "notes": ["The DFT code strained the relaxed crystal in PBE0. Its stresses are corrected for a coarse k-mesh by runs of r²SCAN."], "structure": {"cell": {"a": 4.656, "c": 15.099}, "sites": [["Zn", "6b", 0, 0, 0], ["C", "6a", 0, 0, 0.25], ["O", "18e", 0.2747, 0, 0.25]], "relaxed_in": "PBE0", "starting_structure": "a measured one from the Crystallography Open Database"}, "values": {"bulk_modulus_in_GPa": 129, "shear_modulus_in_GPa": 55, "Young's_modulus_in_GPa": 145}, "notes_on_the_results": {"notes": ["Elastic constants in GPa (atoms relaxed under strains of about 1%, x along a and y in the plane of a and b): C₁₁ = 256, C₁₂ = 115, C₁₃ = 77.2, C₃₃ = 158, C₄₄ = 41.9, C₁₄ = 5.7.", "A polycrystal, by Hill's mean: bulk modulus 129 GPa, shear modulus 55.3 GPa, Young's modulus 145 GPa, Poisson's ratio 0.31.", "Held at the hybrid's lattice and not its own, and with its atoms relaxed, r²SCAN gives a bulk modulus of 129 GPa and a shear modulus of 55.6 GPa."]}, "run_times": {"this_calculation": ["r²SCAN relaxation in a fixed cell for the elastic constants (10 atoms, 200 k-points, 3 steps): 6 s on 4 vCPUs (AMD EPYC).", "r²SCAN relaxation in a fixed cell for the elastic constants, 4 runs (10 atoms, 200 k-points): from 5 s (5 steps) to 6 s (6 steps) on 16 vCPUs (AMD EPYC), summing to 21 s.", "PBE0 relaxation in a fixed cell for the elastic constants, 4 runs (10 atoms, 36 k-points, 2 steps): 5 to 13 s each on 16 vCPUs, summing to 33 s.", "r²SCAN single point for the elastic constants, 8 runs (10 atoms): from 3 s (36 k-points) to 5 s (200 k-points) on 4 vCPUs (AMD EPYC), summing to 31 s.", "Together these used 17 vCPU-minutes."]}}